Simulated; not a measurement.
{"material": "amorphous As₃₆Ga₁₉Se₄₅", "nominal_atomic_percent": {"As": 36.0, "Ga": 19.0, "Se": 45.0}, "how_its_cells_were_made": "A learned potential (a NEP) cooled 6 melts of about 100 atoms (starting temperature 1200 K) at 0.7 K/ps, under 0.3 GPa, and another, PET-MAD, annealed them. VASP, in r²SCAN+rVV10 without spin, then relaxed each glass's atoms and volume at 0 K. The melts were cooled under a load, which was chosen to bring six trial glasses near their measured densities. So fast a quench leaves more disorder than a real glass has, and the composition may really crystallise or unmix.", "cell": "Number 3 of 6. One cell's values scatter about the glass's.", "atoms_in_the_cell": {"As": 35, "Ga": 19, "Se": 44}, "structure": {"method": "A learned potential's quench, last relaxed in r²SCAN+rVV10 by our DFT code.", "cubic_cell_side_angstrom": 13.81, "positions_angstrom": {"As": [[1.03, 0.04, 13.6], [9.21, 13.59, 1.23], [10.46, 11.05, 0.22], [10.12, 5.77, 10.19], [4.95, 9.32, 0.09], [1.55, 2.09, 7.38], [9.99, 5.35, 7.72], [8.04, 7.04, 3.31], [10.82, 3.72, 4.66], [4.85, 6.85, 13.45], [5.59, 8.58, 5.49], [10.43, 1.56, 0.06], [2.36, 0.77, 1.77], [12.24, 1.42, 1.72], [3.87, 6.79, 4.95], [6.93, 7.56, 10.15], [4.51, 6.29, 2.63], [4.53, 9.88, 11.46], [2.08, 8.48, 4.55], [2.47, 6.19, 13.75], [8.98, 9.16, 1.36], [2.53, 4.01, 12.42], [7.27, 13.11, 13.49], [6.91, 10.05, 10.57], [5.95, 11.2, 8.54], [10.78, 3.4, 10.73], [7.27, 6.77, 5.72], [7.39, 9.42, 13.33], [6.51, 5.03, 3.23], [4.24, 12.91, 1.52], [7.74, 4.27, 8.3], [11.11, 1.33, 3.96], [2.36, 1.19, 5.25], [4.61, 7.42, 11.1], [6.12, 8.63, 3.03]], "Ga": [[11.97, 0.76, 8.85], [0.29, 10.87, 1.94], [0.09, 7.55, 5.82], [3.83, 4.07, 9.51], [0.77, 13.29, 10.31], [13.23, 7.2, 2.34], [9.76, 11.53, 7.49], [4.95, 3.21, 6.75], [13.28, 4.21, 4.9], [8.32, 0.3, 9.81], [5.59, 2.16, 0.9], [2.53, 10.95, 4.87], [2.29, 7.02, 10.17], [12.03, 11.22, 10.61], [1.5, 10.21, 8.16], [12.45, 10.34, 5.16], [12.63, 3.82, 1.43], [12.92, 6.43, 12.51], [9.12, 3.02, 1.53]], "Se": [[8.41, 2.8, 10.26], [12.15, 10.09, 12.69], [12.23, 6.87, 10.26], [6.07, 13.43, 9.34], [0.33, 13.78, 7.93], [7.03, 4.19, 0.96], [1.27, 7.77, 12.3], [10.55, 4.79, 2.5], [7.68, 10.62, 2.71], [1.75, 11.57, 0.22], [0.74, 10.86, 10.36], [9.82, 0.16, 7.9], [4.39, 11.54, 3.53], [0.39, 11.83, 4.2], [8.04, 7.34, 12.3], [7.3, 2.71, 6.57], [8.93, 7.55, 7.26], [10.52, 11.6, 5.26], [8.86, 12.69, 11.71], [11.8, 11.37, 2.14], [8.76, 1.26, 3.26], [1.57, 4.73, 10.11], [2.95, 11.72, 7.05], [6.24, 1.26, 12.6], [5.82, 0.57, 2.64], [3.73, 1.82, 8.53], [4.75, 5.38, 7.79], [0.08, 1.86, 4.78], [7.53, 10.97, 6.8], [12.03, 7.98, 4.29], [0.32, 5.42, 6.74], [12.05, 3.12, 8.74], [0.45, 5.03, 2.79], [13.2, 9.37, 7.26], [2.75, 8.2, 8.2], [10.32, 10.22, 9.36], [13.23, 4.1, 12.93], [3.61, 3.15, 4.78], [11.72, 7.32, 0.55], [3.32, 2.92, 1.18], [12.25, 13.65, 11.08], [1.45, 8.62, 2.19], [4.88, 4.13, 11.65], [2.44, 0.46, 11.68]]}}, "density": {"method": "The volume that VASP's r²SCAN+rVV10 gave after the learned potential's quench.", "known_error": "It was about 4% under the measured density in 32 chalcogenide glasses and films.", "g_per_cm3": 4.68}, "thermal_conductivity": {"method": "Calculated by the harmonic theory of Allen and Feldman, in r²SCAN+rVV10 without spin, by our plane-wave PAW DFT code. That relaxed the cell's atoms again at its volume, to 0.003 eV/Å, and found its force constants by perturbation theory, at 420 eV and Γ. They were interpolated to 4×4×4 wavevectors. The long-ranged forces of the Born charges are left out in this cell, where the filled and empty levels at that k-point, which may be a defect's, lie within 0.5 eV, and the levels there are smeared by 0.05 eV. A mode's diffusivity sums its couplings to the others by the heat flux, and we gave that sum's delta function a Gaussian's standard deviation of 0.45 meV, which is four spacings of the lower half of the modes. The modes have Bose–Einstein statistics, and the structure is frozen at every temperature. Anharmonicity, the long free paths of sound waves, any electrons' heat and a film's interfaces are left out.", "known_error": "It usually reads low, and it failed its check on changes. For about 35 chalcogenide glasses and films at room temperature, it gave a median of about 0.75 of the measured value, and 0.6 to 1.15 for eight in ten. Most bulk selenides read about 0.7, as did Ge₂Sb₂Te₅, the best-measured film, while one laboratory's films and two Te-rich glasses mostly read high. It followed the changes among bulk Ge–Ga–Se glasses, but among like tellurides it did worse than assuming none. Other temperatures are unchecked, and many such glasses soften or crystallise below 600 K.", "at_300_k_w_per_m_k": 0.171, "along_x_y_and_z_at_300_k_w_per_m_k": [0.176, 0.159, 0.176], "by_temperature_w_per_m_k": {"100 K": 0.15, "150 K": 0.162, "200 K": 0.167, "250 K": 0.169, "300 K": 0.171, "400 K": 0.172, "500 K": 0.173, "600 K": 0.173}}, "run_times": ["r²SCAN+rVV10 relaxation, perturbation theory and Allen–Feldman sums in our DFT code (98 atoms): 3,002 s on 16 vCPUs (AMD EPYC)."]}